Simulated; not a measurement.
{"formula": "VCo6Al5", "space_group": "Cmmm", "property": "Bader charges", "method": {"name": "r²SCAN, with Bader's analysis of the density", "program": "our DFT code", "known_error": "In our tests on over 100 crystals, our DFT code's and VASP's mean charges of an element differed by 0.01 e in the median, and by about 0.3 e at most, in perchlorates, where our DFT code's match a calculation with all the electrons."}, "notes": ["Sites are numbered by element in the order of the structure's list, and are given only where an element's atoms differ by 0.05 e or more.", "A Bader charge is not an oxidation state: in a salt it's usually smaller, and in an alloy it also counts how the atoms share the space.", "Our own script averages the atoms' charges, and gives any maximum of the density on a bond between two like atoms of a non-metal or metalloid to those atoms.", "Electrons between the atoms, as in an electride, count as an atom's unless the density has a maximum there.", "The remaining notes are on the crystal's structure and ground state.", "r²SCAN puts the magnetic metals Cr, Fe and Co too low in energy beside many of their compounds, so one that has been made can seem unstable, most of all where that element is among its competing phases.", "r²SCAN can give a metal moments that are too large, or that the real one lacks, and can choose the wrong order."], "structure": {"cell": {"a": 4.061, "b": 12.197, "c": 5.583}, "sites": [["V", "2a", 0, 0, 0], ["Co", "4l", 0, 0.5, 0.2442], ["Co", "8n", 0, 0.1641, 0.248], ["Al", "2d", 0, 0, 0.5], ["Al", "4i", 0, 0.3317, 0], ["Al", "4j", 0, 0.3328, 0.5]], "relaxed_in": "r²SCAN", "starting_structure": "a calculated one from the Alexandria database"}, "values": {"mean_charges_e": {"V": 1.05, "Co": -1.82, "Al": 1.97}, "charges_of_unlike_sites_e": {"Co1": -1.64, "Co2": -1.91, "Al1": 1.96, "Al2": 2.01, "Al3": 1.94}, "mean_basin_volumes_Å3": {"V": 9.3, "Co": 17.2, "Al": 5.2}}, "ground_state": {"method": "r²SCAN", "program": "our DFT code", "energy_above_hull_meV_per_atom": 13, "magnetic_order": "antiferromagnetic"}, "run_times": {"this_property": ["Our DFT code, r²SCAN single point with Bader charges (12 atoms, 576 k-points, spin-polarised): 79 s on 16 vCPUs (AMD EPYC)."]}}